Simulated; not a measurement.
{"formula": "HoAu3Al7", "space_group": "R-3c", "property": "surface energy and work function", "of": {"face": "(1 0 -1 1)", "terminations": ["AuAl, with Ho at 0.47 Å beneath it as cut", "Al, with Al at 0.14 Å and AuAl at 0.68 Å beneath it as cut"]}, "method": {"name": "r²SCAN on a slab", "program": "our DFT code", "known_error": "In our r²SCAN tests, work functions were 0.2 eV too low on average and up to 0.7 (37 faces of 16 crystals), and five elements' mean surface energies within 21% of measurement; compounds' are untested."}, "notes": ["The surface stress is rough: in our test on one face of a metal, it went from 0.8 to 1.9 N/m with the mesh and the thickness.", "The cut breaks 13.5 Au–Al (2.57 to 2.65 Å), 10.1 Al–Al (2.79 to 2.87 Å), 10.1 Ho–Al (3.29 to 3.36 Å) and 5.1 Ho–Au (3.22 Å) bonds per nm², for the two new faces together.", "The slab's two sides differ, so its energy and stress are their means, and any pair of numbers is in the order of the terminations.", "The slab is bare and stoichiometric. A learned potential (PET-OMat) chose its cut and starting positions, from which r²SCAN relaxed it, with its middle held. A reconstruction may have been missed, and no other thickness was tried.", "The values leave out spin–orbit coupling.", "The remaining notes are on the crystal's structure and ground state.", "Ho is calculated as trivalent, with its 4f electrons held in the core, so their moment and levels are left out. Its PAW file is pslibrary's, regenerated with an added f projector that was set by agreement with VASP.", "The ground state's values with spin–orbit coupling are our DFT code's without it, plus the changes that VASP finds in r²SCAN, since our DFT code can't add it with our PAW files that hold 4f electrons in the core."], "structure": {"cell": {"a": 8.04, "c": 20.932}, "sites": [["Ho", "6b", 0, 0, 0], ["Au", "18e", 0.3255, 0, 0.25], ["Al", "6a", 0, 0, 0.25], ["Al", "36f", 0.01, 0.2052, 0.1371]], "relaxed_in": "r²SCAN", "starting_structure": "a measured one from the Crystallography Open Database", "slab": {"atoms": 44, "thickness_A": 13.2, "surface_cell": {"a": 8.04, "b": 8.38, "gamma": 118.7}}}, "values": {"mean_surface_energy_J_per_m2": 1.39, "work_function_eV": [4.03, 4.37], "mean_tensile_surface_stress_averaged_over_directions_N_per_m": 0.7, "outer_atoms_move_out_from_slab_middle_A": [{"Au": -0.33, "Al": -0.14}, {"Al": -0.25}]}, "ground_state": {"method": "r²SCAN", "program": "our DFT code", "energy_above_hull_meV_per_atom": 0, "magnetic_order_without_4f_moments": "none"}, "notes_on_the_results": {"notes": ["Another cut of this face gives 1.35 J/m², as the mean of its two sides."]}, "run_times": {"this_property": ["The learned potential PET-OMat, first guess at the structure, which DFT may not use (22 atoms): 7 s on 4 vCPUs (Intel Xeon).", "The learned potential PET-OMat, screening and relaxations of candidate slabs, 4 runs (at most 112 atoms): from 1.7 min (1 face) to 4.5 min (14 faces) on 16 vCPUs, summing to 11 min.", "Our DFT code, r²SCAN relaxation in a fixed cell, 6 runs (cell with vacuum): from 98 s (44 atoms, 25 k-points, 5 steps) to 8.5 min (88 atoms, 15 k-points, 8 steps) on 16 vCPUs (Intel Xeon), summing to 20 min.", "Our DFT code, r²SCAN single point, 11 runs: from 51 s (22 atoms, 490 k-points) to 6.1 min (88 atoms, 28 k-points, cell with vacuum) on 16 vCPUs (Intel Xeon), summing to 30 min.", "Together these used 16 vCPU-hours.", "These runs were for 6 cuts of its faces together."]}}